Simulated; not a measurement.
{"formula": "Rb", "space_group": "Im-3m", "property": "the elastic constants, and the bulk, shear and Young's moduli", "method": {"name": "small strains, starting from the crystal as relaxed in MS2", "program": "VASP 6.6.1", "run_in": "MS2", "as_run": ["VASP strained the relaxed crystal, in MS2."], "in_general": "The cell is strained slightly along each independent direction, its atoms are relaxed, and the elastic constants are read from the stresses, in the ground state's own method and magnetic order. The moduli are Hill's means for a dense polycrystal at 0 K. They say how a perfect crystal gives at first, and nothing of when it yields or breaks. Our DFT code, VASP or ABINIT gives the forces and stresses, and our own scripts fit the constants to them. Outside our DFT code they also relax the atoms, and they correct VASP's stress for its cutoff."}, "notes": ["VASP strained the relaxed crystal, in MS2."], "caution": "Some of these results are doubtful; see the notes after them.", "values": {"bulk_modulus_in_GPa": 3, "shear_modulus_in_GPa": 1, "Young's_modulus_in_GPa": 3}, "structure": {"cell": {"a": 5.64}, "sites": [["Rb", "2a", 0, 0, 0]], "relaxed_in": "MS2", "starting_structure": "a measured one from the Crystallography Open Database"}, "notes_on_the_results": {"notes": ["Elastic constants in GPa (atoms relaxed under strains of about 2%): C₁₁ = 3.2, C₁₂ = 2.7, C₄₄ = 2.1.", "A polycrystal, by Hill's mean: bulk modulus 2.8 GPa, shear modulus 1.0 GPa, Young's modulus 2.6 GPa, Poisson's ratio 0.35. The crystal is so anisotropic that the mean is only a rough guide, since Reuss's and Voigt's bounds put the shear modulus between 0.6 and 1.4 GPa."]}, "run_times": {"this_calculation": ["The learned potential PET-OMat, finite-difference Hessian to precondition DFT's relaxation, 2 runs (1 atom): 2 s each on 4 vCPUs (AMD EPYC).", "VASP, MS2 relaxation in a fixed cell for the elastic constants, 2 runs (1 atom, 17×17×17 k-mesh, 1 step): 1.9 to 2.6 min each on 16 vCPUs (AMD EPYC).", "Together these used 72 vCPU-minutes."]}}